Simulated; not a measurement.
{"formula": "VFeNiPt", "space_group": "I-4m2", "property": "electric field gradients and quadrupole couplings", "method": {"name": "r²SCAN", "program": "our DFT code", "known_error": "These runs use our DFT code's usual PAW data, as the ground state did."}, "notes": ["The gradients are for atoms at rest. Vzz is the tensor's principal value of largest size. A coupling is the size of eQVzz/h, for the isotope's tabulated quadrupole moment Q (Stone, IAEA, INDC(NDS)-0833, 2021).", "Spin–orbit coupling is left out, which can move the gradients at and beside Pt. In our tests it moved some heavy elements' by next to nothing, and Bi's in Bi₂Se₃ by over half.", "We haven't compared a gradient at Pt with measurement, so the known error doesn't cover it.", "The gradients are those of the magnetic state, whose order, uneven filling of the orbitals or slight distortion can give a site a gradient or an asymmetry that the structure's symmetry forbids. Where it makes a site's atoms differ, the largest is given. An NQR line leaves out the hyperfine field of that order, which would split it.", "The remaining notes are on the crystal's structure and ground state.", "r²SCAN puts the magnetic metals Cr, Fe and Co too low in energy beside many of their compounds, so one that has been made can seem unstable, most of all where that element is among its competing phases.", "r²SCAN can give a metal moments that are too large, or that the real one lacks, and can choose the wrong order."], "caution": "Some of these results are doubtful; see the notes after them.", "values": {"sites": {"V": {"Vzz_1e21_V_per_m2": -0.82, "asymmetry": 0.0, "isotope": "51V", "quadrupole_coupling_size_MHz": 1.03, "highest_NQR_line_MHz": 0.221}, "Fe": {"Vzz_1e21_V_per_m2": -1.84, "asymmetry": 0.0}, "Ni": {"Vzz_1e21_V_per_m2": -2.08, "asymmetry": 0.0, "isotope": "61Ni", "quadrupole_coupling_size_MHz": 8.15, "highest_NQR_line_MHz": 4.08}, "Pt": {"Vzz_1e21_V_per_m2": -0.36, "asymmetry": 0.0, "Vzz_axis": "along c"}}}, "structure": {"cell": {"a": 3.714, "c": 7.43}, "sites": [["V", "2a", 0, 0, 0], ["Fe", "2c", 0, 0.5, 0.25], ["Ni", "2b", 0, 0, 0.5], ["Pt", "2d", 0, 0.5, 0.75]], "relaxed_in": "r²SCAN", "starting_structure": "a calculated one from the Alexandria database"}, "ground_state": {"method": "r²SCAN", "program": "our DFT code", "energy_above_hull_meV_per_atom": 70, "magnetic_order": "ferrimagnetic"}, "notes_on_the_results": {"notes": ["By Löwdin's projections in our DFT code, Pt's d orbitals hold 8.95 electrons, and dxy + dx²−y² − (dxz + dyz)/2 − dz² is 0.00, with z along the axis of Vzz. These counts move charge from anions to cations, so they compare only between sites with like neighbours, and to about 0.03 electron. A positive imbalance makes Vzz more positive, but uneven p orbitals, which aren't counted, often outweigh it.", "The gradient at Pt is what is left of large parts that cancel.", "The gradient at Ni is less sure than the known error says. In our repeats of gradients over 0.3 × 10²¹ V/m² that passed our other checks, our DFT code's and VASP's sizes differed by over a quarter at 17 of 48 sites of Ni, against 4% of the sites of most other elements.", "At V, Fe and Ni, a coarser mesh of k-points may change the gradient by up to a quarter, or by 0.04 × 10²¹ V/m² where it is small."]}, "run_times": {"this_property": ["Our DFT code, r²SCAN single point with electric field gradients (4 atoms, 21,296 k-points, spin-polarised): 46 s on 16 vCPUs (AMD EPYC).", "Our DFT code, r²SCAN single point with electric field gradients on a coarser k-mesh as a check (4 atoms, 7,776 k-points, spin-polarised): 3.0 min on 4 vCPUs (Intel Xeon).", "Our DFT code, r²SCAN single point (4 atoms, 3,888 k-points, spin-polarised): 2.2 min on 4 vCPUs (AMD EPYC).", "Together these used 33 vCPU-minutes."]}}